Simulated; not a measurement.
{"formula": "Na3AgU2Se6", "space_group": "C2/m", "property": "orbital make-up of the electronic states", "method": {"name": "r²SCAN+rVV10, with Löwdin's projections of the states", "program": "our DFT code", "known_error": "In our tests on 61 crystals, our DFT code and VASP agreed within 0.05 eV on a centre and 1 point on a share nine times in ten, but another choice of orbitals often changes a share by 10 to 60% of itself, and typically moves a centre by 0.1 eV, or by 0.3 for an early metal's d and 0.7 for a metal's p."}, "notes": ["Our DFT code projects the states on free atoms' orbitals, made orthogonal by Löwdin's method, and our own script averages over energy, so counts and shares are approximate.", "A shell's centre is the mean energy of the middle 80% of its filled states, over all its element's atoms, and its marks are the means around their 10% and 90% points. Its count includes its share of the bonds, so a formally empty shell has one too.", "Energies are from the Fermi level, and states are counted down to −12 eV, or −17 for U 6d and Se 4p. A shell may have gaps between its marks, so its centre is a mean and needn't be a level. Weight in a distant band can pull a mark far out, and the centre too.", "In reality the 5f states of U are much changed by spin–orbit coupling and by correlation, which are left out, so their figures are only a rough guide.", "Densities of states are of both spins, and are converged to about 5%, except beside narrow peaks and in dips. Those at the Fermi level are averaged over about 0.1 eV, so beside a steep edge they take in its tail.", "The rest of the states lies in shells that aren't named, such as most elements' outer s, or in no orbital, as between the atoms. Most metals' empty p shells aren't projected on, so their neighbours' counts and shares take in part of that weight.", "The d shell of U is wide enough to take in part of the neighbours' states, so its weight in the filled states and at the Fermi level can be too high.", "These states are calculated without spin–orbit coupling, which would split Se 4p.", "The remaining notes are on the crystal's structure and ground state.", "A partly filled 5f shell has several states in r²SCAN, and a calculation can end in one that is up to 0.1 eV per atom above the lowest, with another gap and another ranking of the magnetic orders.", "The ground state's moments on uranium are the spins alone, without the orbital moments that spin–orbit coupling brings. The real moments on uranium, and their order, may be quite different, or they may vanish.", "r²SCAN puts the filled 5f levels of uranium too high and the empty ones too low, which can close a gap, and then makes its magnetic order unreliable.", "The ground state's two gaps alone don't show whether spin–orbit coupling has inverted the bands.", "r²SCAN+rVV10 can give a metal moments that are too large, or that the real one lacks, and can choose the wrong order."], "caution": "The crystal's structure or ground state is in some doubt; see the notes after the results.", "structure": {"cell": {"a": 7.126, "b": 12.321, "c": 7.261, "beta": 109.07}, "sites": [["Na", "2a", 0, 0, 0], ["Na", "4g", 0, 0.3397, 0], ["Ag", "2d", 0, 0.5, 0.5], ["U", "4h", 0, 0.1675, 0.5], ["Se", "4i", 0.2321, 0, 0.7344], ["Se", "8j", 0.2483, 0.1729, 0.2652]], "relaxed_in": "r²SCAN+rVV10", "starting_structure": "a calculated one from the Alexandria database"}, "values": {"filled_shells": {"Ag 4d": {"electrons_per_atom": 9.9, "centre_eV": -3.75, "lower_mark_eV": -4.4, "upper_mark_eV": -2.1}, "U 6d": {"electrons_per_atom": 2.4, "centre_eV": null, "lower_mark_eV": null, "upper_mark_eV": -2.1}, "U 5f": {"electrons_per_atom": 2.9, "centre_eV": -1.05, "lower_mark_eV": -2.6, "upper_mark_eV": -0.3}, "Se 4p": {"electrons_per_atom": 4.7, "centre_eV": -2.9, "lower_mark_eV": -4.3, "upper_mark_eV": -1.6}}, "states_at_the_fermi_level_per_eV_per_atom": 0.17, "mean_states_per_eV_per_atom_in_ranges_from_the_fermi_level": {"−1.5 to 0 eV": 0.44, "−0.3 to 0 eV": 0.19, "0 to 0.3 eV": 0.22, "0 to 1.5 eV": 0.69}, "shares_at_the_fermi_level_percent": {"U 5f": 79, "Se 4p": 12, "U 6d": 6, "the rest": 3}, "states_at_the_fermi_level_per_eV_per_atom_of_its_element": {"Ag 4d": 0.005, "U 6d": 0.061, "U 5f": 0.81, "Se 4p": 0.041}}, "ground_state": {"method": "r²SCAN+rVV10", "program": "our DFT code", "energy_above_hull_meV_per_atom": 2, "magnetic_order": "ferromagnetic", "kind_of_order_is_decided_in_this_method": false}, "notes_on_the_results": {"notes": ["Part of U 6d lies far down, among the s bands, which pull its lower mark down to −13.0 eV, and can pull its centre too, which comes out at −4.62 eV, so neither is given as a value.", "Within 1.5 eV of the Fermi level the density of states, per eV and atom and averaged over about 0.1 eV, is highest (2.47) at +1.45 eV. Within 1.5 eV of the Fermi level it is lowest (0.052) at the lower end of that range.", "The remaining notes are on the crystal's structure and ground state.", "The magnetic order is undecided, since the lowest states are too close to rank with confidence.", "The ground state's bands, in r²SCAN+rVV10, touch or overlap only slightly, and that functional can close a real gap."]}, "run_times": {"this_property": ["Our DFT code, r²SCAN+rVV10 single point with density of states (12 atoms, 180 k-points, 1,210-point k-mesh for the density of states, spin-polarised): 3.6 min on 16 vCPUs (Intel Xeon)."]}}